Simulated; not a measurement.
{"formula": "Mg14NiFeO16", "space_group": "P4/mmm", "property": "magnetic ordering temperature, exchange couplings and magnons", "method": {"name": "r²SCAN linear response, with a classical Monte Carlo", "program": "The DFT code and UppASD 6.0.2", "known_error": "On insulators it came within a fifth of the measured ordering temperature for 10 of 16 in our first test, but within a quarter for only 3 of 11 in a second, where it gave 0.5 to 5 times the measured one."}, "notes": ["The spins are turned slightly, with all the electrons free to relax, and the energy is mapped on E = −Σ J e·e over pairs of unit vectors, so a positive J favours parallel spins.", "The magnons are from linear spin-wave theory without anisotropy.", "The response is on a k-mesh of 36 points, with 652 empty bands and a smearing of 0.05 eV.", "The response leaves out the U with which the crystal was relaxed.", "The Curie–Weiss temperature is much rougher than an ordering temperature, and can have the wrong sign where couplings compete.", "A coupling's neighbours are the number of such pairs that an atom of its first site has, on average.", "For Cr, Mn, Fe and Ni, r²SCAN's couplings are about 1.1 to 1.7 times too strong (judging by Alaei et al., arXiv:2504.15764). Classical spins order too low, which partly hides that in the temperature.", "The remaining notes are on the crystal's structure and ground state.", "In our tests on oxides, the gap in r²SCAN with a U missed measured ones by 0.5 eV on average, and was about as often too wide as too narrow.", "r²SCAN+U can choose the wrong magnetic order, or give one to a crystal that really has none."], "caution": "The crystal's structure or ground state is in some doubt; see the notes after the results.", "structure": {"cell": {"a": 8.44, "c": 4.2}, "sites": [["Mg", "2e", 0, 0.5, 0.5], ["Mg", "4k", 0.2495, 0.2495, 0.5], ["Mg", "4l", 0.2485, 0, 0], ["Mg", "4n", 0.2471, 0.5, 0], ["Ni", "1b", 0, 0, 0.5], ["Fe", "1d", 0.5, 0.5, 0.5], ["O", "1a", 0, 0, 0], ["O", "1c", 0.5, 0.5, 0], ["O", "2f", 0, 0.5, 0], ["O", "4j", 0.2502, 0.2502, 0], ["O", "4m", 0.2502, 0, 0.5], ["O", "4o", 0.2436, 0.5, 0.5]], "relaxed_in": "r²SCAN+U (U = 2.4 eV on Ni and 2.5 eV on Fe)", "starting_structure": "a calculated one from the Materials Project"}, "values": {"neel_temperature_K": 60, "mean_field_temperature_K": 244, "curie_weiss_temperature_K": -215, "model_keeps_the_order": true, "magnon_bandwidth_meV": 69, "fastest_magnon_speed_km_per_s": 24, "slowest_magnon_speed_km_per_s": 4.5, "mean_spins_with_what_they_induce_μB": {"Ni": 1.93, "Fe": 3.93}, "chief_couplings": [{"pair": "Ni–Ni", "distance_Å": 4.2, "neighbours": 2, "spins": "opposed", "J_meV": -30.2}, {"pair": "Fe–Fe", "distance_Å": 4.2, "neighbours": 2, "spins": "opposed", "J_meV": -26.9}, {"pair": "Ni–Fe", "distance_Å": 5.97, "neighbours": 4, "spins": "opposed", "J_meV": -0.5}]}, "ground_state": {"method": "r²SCAN+U", "program": "dft", "energy_above_hull_meV_per_atom": 10, "magnetic_order": "antiferromagnetic"}, "notes_on_the_results": {"notes": ["In this calculation it is an insulator.", "All of one atom's couplings add up to: Ni +64.5, Fe +57.0 meV. In such a sum each counts as positive where it favours this order. The model fades them out between 7 and 14 Å, and each sum is of the faded ones, though the chief couplings are given whole. In the model, parallel spins lie 59 meV per spin above this order, with the structure held.", "In the model this order is stable against every small turn, so no spiral, canting or other order lies lower.", "With the same couplings, quantum spins that all had one S would have mean-field and Curie–Weiss temperatures (S + 1)/S times as large as these classical ones. But the model's moments differ in size, and if the real spins do too, no such factor holds.", "The remaining notes are on the crystal's structure and ground state.", "The lowest calculated mixture of competing phases rests on the fitted energy of Ni, with which that metal's compounds are usually off by 0.1 eV for each of its atoms, and seldom by over 0.3. Alloys and other metal-rich compounds of Ni are left out in r²SCAN+U, and one of them might lower the mixture."]}, "run_times": {"this_property": ["r²SCAN single point (64 atoms, 36 k-points, spin-polarised, light settings): 23 s on 16 vCPUs (AMD EPYC).", "r²SCAN single point with exchange couplings (64 atoms, 36 k-points, spin-polarised): 12 min on 16 vCPUs (AMD EPYC).", "UppASD, classical Heisenberg Monte Carlo temperature scan with the model's ground state and spin waves (4 spins and 180 couplings per cell, supercells of some thousands of spins): 25 s on 16 vCPUs (AMD EPYC).", "Together these used 3.3 vCPU-hours."]}}